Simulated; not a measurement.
{"material": "P-3m1 Mg(OH)₂(0001) on monolayer ZrS₂", "what": "A dielectric film's permittivity, and the inverse capacitance of its ideal interface, calculated in r²SCAN+rVV10", "check_against_measurements": "The interface capacitance from this method failed its check against measurements, so it is only an ideal, abrupt interface's and shouldn't be taken for a real device's. On six measured capacitors it did worse than guessing, being about 60 m²/F too low for two of amorphous Al₂O₃, for which sapphire stood in, and from 7 too low to 9 too high for the others. The permittivities were far better than guessing, but also missed the bars that were set beforehand: the static one through a few crystals with soft modes, and the electronic one narrowly.", "cell": {"method": "Both lattices are from r²SCAN+rVV10 in VASP, and the channel is strained to fit the film. This is the pair's smallest fit, whose faces needn't be those that would grow. The learned potential PET-MAD, with D3's dispersion, relaxed 32 placings and chose the endings and how the two lie, on a thicker channel that was then cut to one layer. r²SCAN+rVV10 in our DFT code then relaxed the stack to 0.01 eV/Å, within any symmetry that it nearly had, and with the channel's furthest plane of atoms held where that potential left it. The DFT runs have no spin. It wasn't searched for unstable modes, and nothing tests whether the two would react.", "film": {"bulk_lattice_lengths_A": [3.12, 3.12, 4.574], "atoms": 100, "thickness_between_outer_atoms_A": 22.5, "plane_at_the_interface_before_relaxing": "4 H"}, "channel": {"bulk_lattice_lengths_A": [3.678, 3.678, 5.856], "atoms": 9, "thickness_between_outer_atoms_A": 3.0, "plane_at_the_interface_before_relaxing": "3 S", "strain_in_the_plane": "−2.1% and −2.1%"}, "shortest_distance_across": "2.51 Å, from the channel's S to the film's H"}, "with_frozen_ions": {"method": "r²SCAN+rVV10, with electrons and then holes drawn in by a charged sheet over the film. The ions are frozen.", "program": "our DFT code", "no_value": "The gate changed the filling of the film's own levels by more than our limit, which is 2% of the added carriers, with both electrons and holes. That says nothing of a real stack's leakage, since this functional's gaps are too narrow and the levels may belong to the film's cut faces."}, "bulk_crystal": {"method": "The dielectric response of the film's bulk crystal in r²SCAN+rVV10, along the film's normal, at 0 K and in a fixed cell", "program": "our DFT code", "known_error": "Against measurements, the electronic value was 5% too high on average (41 crystals). The static one was a median of 5% off (43), but up to 60% too high where a mode is soft, and over three times too high in rutile.", "pressure_at_this_lattice_GPa": 1.1, "static_permittivity": 4.1, "electronic_permittivity": 2.56}, "structure": {"about": "As relaxed above. The first 100 atoms are the film's.", "cell_in_the_plane_A": [[6.239, 0.0], [-3.12, 5.404]], "symbols": "H O Mg O H H O Mg O H H O Mg O H H O Mg O H H O Mg O H H O Mg O H H O Mg O H H O Mg O H H O Mg O H H O Mg O H H O Mg O H H O Mg O H H O Mg O H H O Mg O H H O Mg O H H O Mg O H H O Mg O H H O Mg O H H O Mg O H H O Mg O H S Zr S S Zr S S Zr S", "positions_A": "1.89 0.76 33.73; 1.89 0.76 32.77; -2.79 5.26 31.74; 0.33 1.66 30.70; 0.33 1.66 29.74; 1.89 0.76 29.12; 1.89 0.76 28.16; 0.33 -0.14 27.12; 0.33 1.66 26.08; 0.34 1.66 25.12; 1.90 0.76 24.50; 1.91 0.76 23.54; 0.35 -0.14 22.50; 0.35 1.66 21.46; 0.35 1.66 20.50; 1.92 0.76 19.89; 1.92 0.76 18.92; 0.36 -0.14 17.88; 0.36 1.66 16.84; 0.37 1.65 15.88; 1.93 0.76 15.27; 1.93 0.76 14.31; -2.75 5.26 13.26; 0.37 1.65 12.25; 0.37 1.65 11.29; 0.33 3.46 33.73; 0.33 3.46 32.77; -1.23 2.56 31.74; -1.23 4.36 30.70; -1.23 4.36 29.74; 0.33 3.46 29.12; 0.33 3.46 28.16; -1.23 2.56 27.12; -1.23 4.36 26.08; -1.22 4.36 25.12; 0.34 3.46 24.50; 0.35 3.46 23.54; -1.21 2.56 22.50; -1.21 4.36 21.46; -1.21 4.36 20.50; 0.36 3.46 19.88; 0.36 3.46 18.92; -1.20 2.56 17.88; -1.20 4.36 16.84; -1.19 4.36 15.88; 0.37 3.46 15.27; 0.37 3.46 14.31; -1.19 2.56 13.26; -1.18 4.36 12.23; -1.18 4.36 11.28; 5.00 0.76 33.73; 5.01 0.76 32.77; 0.33 5.26 31.74; 3.45 1.66 30.70; 3.45 1.66 29.74; 5.01 0.76 29.12; 5.01 0.76 28.16; 3.45 -0.14 27.12; 3.45 1.66 26.08; 3.46 1.66 25.12; 5.02 0.76 24.50; 5.03 0.76 23.54; 3.47 -0.14 22.50; 3.47 1.66 21.46; 3.47 1.66 20.50; 5.04 0.76 19.88; 5.04 0.76 18.92; 3.48 -0.14 17.88; 3.48 1.66 16.84; 3.49 1.67 15.88; 5.05 0.75 15.27; 5.05 0.76 14.31; 3.49 -0.14 13.25; 3.49 1.67 12.25; 3.49 1.68 11.29; 3.45 3.46 33.73; 3.45 3.46 32.77; 1.89 2.56 31.74; 1.89 4.36 30.70; 1.89 4.36 29.74; 3.45 3.46 29.12; 3.45 3.46 28.16; 1.89 2.56 27.12; 1.89 4.36 26.08; 1.90 4.36 25.12; 3.46 3.46 24.50; 3.47 3.46 23.54; 1.91 2.56 22.50; 1.91 4.36 21.46; 1.91 4.36 20.50; 3.48 3.46 19.88; 3.48 3.46 18.92; 1.92 2.56 17.88; 1.92 4.36 16.84; 1.92 4.36 15.88; 3.49 3.47 15.27; 3.49 3.46 14.31; 1.93 2.56 13.26; 1.93 4.36 12.23; 1.93 4.36 11.28; 2.55 2.56 6.00; 4.62 2.56 7.48; 3.59 0.75 8.95; -0.58 4.36 6.00; 1.51 4.36 7.46; 0.47 2.57 8.95; 5.67 0.76 6.00; 1.50 0.76 7.48; 3.58 4.36 8.96"}, "run_times": ["structure search with the learned potential PET-MAD and D3 (118 atoms): 315 s on 16 vCPUs (AMD EPYC).", "r²SCAN+rVV10 relaxation of the stack in our DFT code (109 atoms): 329 s on 16 vCPUs (AMD EPYC).", "r²SCAN+rVV10 gating of the stack in our DFT code, with no result, 2 runs: 388 to 407 s each on 16 vCPUs (AMD EPYC).", "r²SCAN+rVV10 dielectric response of the bulk crystal in our DFT code (5 atoms): 28 s on 16 vCPUs (AMD EPYC)."]}